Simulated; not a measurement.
{"formula": "PtSe2", "space_group": "P-3m1", "property": "Seebeck coefficient against doping and temperature", "of": {"carriers": "electrons"}, "method": {"name": "Boltzmann equation at a constant relaxation time, on r²SCAN's bands with spin–orbit coupling and without rVV10", "program": "The DFT code and BoltzTraP2 26.3.1", "known_error": "In our tests on six undoped semimetals at 300 K, it had the wrong sign in four, and missed the measured coefficients by 9 to 177 μV/K. Our only test on a doped crystal whose bands overlap by over 0.1 eV in r²SCAN was Cu₃SbSe₄, which is really a semiconductor, and there it missed measured coefficients by up to 340 μV/K."}, "notes": ["BoltzTraP2 interpolated the bands from 597 k-points that symmetry leaves distinct, and misses further points near the edges by about 1 meV.", "Each mass is that of one parabolic band with as many electrons and the same conductivity or Seebeck coefficient. Those are of the electrons alone, and count the undoped crystal's own among them.", "The values without an axis are for grains of all orientations side by side.", "While one sign of carrier conducts, the coefficient depends on how the relaxation time changes with energy, and not on its length. The second set of values has scattering in proportion to the density of states, which in doped crystals missed measurements by more, nearly always falling short, and sometimes had the wrong sign. Among undoped semimetals it had the measured sign in CoSi, NbP, NbAs and TaAs, but on r²SCAN's bands not in Fe₂VAl.", "Doping only moves the Fermi level in the static crystal's bands, which is crude at 10²¹ per cm³. Phonon drag and polarons are left out, and whether the crystal can be so doped or so heated isn't calculated."], "caution": "Some of these results are doubtful; see the notes after them.", "structure": {"cell": {"a": 3.729, "c": 5.271}, "sites": [["Pt", "1a", 0, 0, 0], ["Se", "2d", "1/3", "2/3", 0.2464]], "relaxed_in": "r²SCAN+rVV10", "starting_structure": "a measured one from the Crystallography Open Database"}, "values": {"net_doping_per_cm3": [1e+18, 1e+19, 1e+20, 1e+21], "seebeck_coefficient_microvolt_per_K": {"300 K": [-56, -59, -80, -82], "600 K": [-83, -87, -114, -127], "900 K": [-81, -83, -105, -146]}, "seebeck_coefficient_with_scattering_by_density_of_states_microvolt_per_K": {"300 K": [-1, -1, 1, -34], "600 K": [20, 19, 10, -42], "900 K": [29, 28, 21, -37]}, "seebeck_coefficient_by_axis_microvolt_per_K": {"a": {"300 K": [-64, -67, -88, -85], "600 K": [-89, -92, -121, -130], "900 K": [-80, -83, -106, -148]}, "c": {"300 K": [-45, -48, -68, -78], "600 K": [-75, -78, -102, -121], "900 K": [-82, -85, -103, -141]}}, "conductivity_over_relaxation_time_1e18_per_ohm_m_s": {"300 K": [14, 15, 18, 74], "600 K": [21, 22, 24, 73], "900 K": [32, 32, 34, 74]}, "conductivity_over_relaxation_time_by_axis_1e18_per_ohm_m_s": {"a": {"300 K": [12, 13, 16, 70], "600 K": [19, 20, 22, 70], "900 K": [30, 30, 32, 71]}, "c": {"300 K": [18, 18, 22, 80], "600 K": [25, 26, 29, 79], "900 K": [36, 36, 38, 80]}}, "undoped_seebeck_coefficient_microvolt_per_K": {"300 K": -56, "600 K": -83, "900 K": -81}, "undoped_seebeck_coefficient_with_scattering_by_density_of_states_microvolt_per_K": {"300 K": -1, "600 K": 20, "900 K": 29}, "undoped_seebeck_coefficient_by_axis_microvolt_per_K": {"a": {"300 K": -64, "600 K": -88, "900 K": -80}, "c": {"300 K": -45, "600 K": -75, "900 K": -82}}, "undoped_conductivity_over_relaxation_time_1e18_per_ohm_m_s": {"300 K": 14, "600 K": 21, "900 K": 32}, "undoped_conductivity_over_relaxation_time_by_axis_1e18_per_ohm_m_s": {"a": {"300 K": 12, "600 K": 19, "900 K": 30}, "c": {"300 K": 18, "600 K": 25, "900 K": 36}}, "undoped_carriers_of_each_sign_per_cm3": {"300 K": 8.9e+19, "600 K": 1.5e+20, "900 K": 2.5e+20}, "fermi_level_above_the_conduction_band_bottom_eV": {"300 K": [0.08, 0.08, 0.11, 0.22], "600 K": [0.05, 0.06, 0.08, 0.2], "900 K": [0.03, 0.03, 0.05, 0.17]}, "conductivity_mass_in_electron_masses": {"300 K": [0.27, 0.27, 0.29, 0.39], "600 K": [0.34, 0.34, 0.35, 0.4], "900 K": [0.39, 0.39, 0.39, 0.43]}, "seebeck_mass_in_electron_masses": {"300 K": [1.1, 1.1, 1.4, 2.9], "600 K": [1.9, 1.9, 2.0, 2.7], "900 K": [2.3, 2.3, 2.3, 2.5]}, "highest_power_factor_over_relaxation_time_1e10_W_per_m_K2_s": {"300 K": 50, "600 K": 120, "900 K": 160}, "doping_at_that_power_factor_per_cm3": {"300 K": 1e+21, "600 K": 1e+21, "900 K": 1e+21}, "seebeck_coefficient_at_that_power_factor_microvolt_per_K": {"300 K": -82, "600 K": -127, "900 K": -146}, "overlap_of_these_bands_eV": 0.19}, "ground_state": {"method": "r²SCAN+rVV10", "program": "dft", "energy_above_hull_meV_per_atom": 0, "magnetic_order": "none"}, "notes_on_the_results": {"notes": ["The undoped crystal's own electrons and holes change the coefficient by 10 μV/K or more up to 10²⁰ per cm³ at 300 K, up to 10²⁰ at 600 K and up to 10²¹ at 900 K, and the second set's often at heavier doping and lower temperature too. Those values hang on the overlap, and on giving electrons and holes the same relaxation time. r²SCAN can close a real gap. HSE06 gives these bands no gap.", "The bands have an overlap of 0.19 eV, against an overlap of 0.21 eV without spin–orbit coupling. A narrow gap or an overlap can change much with the method, and these results with it.", "Within 0.3 eV of their bottom, the conduction bands have minima at a point near k = (0, 0.28, 0.29) (6 valleys), at K (2 valleys, 0.12 eV higher) and at K (2 valleys, 0.22 eV higher). Here k is in the reciprocal axes of the conventional cell. Valleys with a barrier of under 15 meV between them count as one.", "If the real crystal has a gap, even HSE06 may leave it too narrow or closed, since the structure was relaxed without one, which can move the bonds that set it.", "The undoped values hang on the overlap, and the coefficient above all on the assumption that electrons and holes have the same relaxation time. At 600 and 900 K the two sets disagree even in its sign, so the bands alone don't settle it.", "The highest power factor is sought among the dopings of 10¹⁷ to 10²¹ per cm³ that give the coefficient the carriers' own sign, and leave the Fermi level within 0.5 eV of the overlap. At 300, 600 and 900 K it is still rising at one of those limits. At 300 K its coefficient is under 100 μV/K in size, so the carriers' own conduction of heat would leave a poor thermoelectric."]}, "run_times": {"this_property": ["r²SCAN single point, 2 runs (3 atoms): 2 s (144 k-points) and 9 s (3,888 k-points) on 4 vCPUs (AMD EPYC).", "r²SCAN single point with band energies, 2 runs (3 atoms, 864 k-points): 3 s (bands at 14 k-points) and 7 s (bands at 389 k-points) on 4 vCPUs (AMD EPYC).", "r²SCAN single point with band energies (3 atoms, 864 k-points, bands at 1,251 k-points): 9 s on 16 vCPUs (Intel Xeon).", "r²SCAN+SOC single point with band energies, 3 runs (3 atoms, 972 k-points): from 20 s (bands at 80 k-points) to 32 s (bands at 293 k-points) on 16 vCPUs (AMD EPYC), summing to 75 s.", "BoltzTraP2, band interpolation and Boltzmann transport (3 atoms, 4 bands, 597 irreducible k-points): 13 s on 4 vCPUs (AMD EPYC).", "BoltzTraP2, band interpolation and search for valleys (3 atoms, 4 bands, 597 irreducible k-points): 11 s on 4 vCPUs (AMD EPYC).", "Together these used 25 vCPU-minutes."]}}